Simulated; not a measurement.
{"formula": "Ce2ReAl3", "space_group": "P6_3/mmc", "property": "plasma frequency and Fermi velocity", "method": {"name": "r²SCAN", "program": "The DFT code and BoltzTraP2 26.3.1", "known_error": "In our tests on 28 metals, its plasma frequencies missed the measured ones by 13% in the median and were mostly too high, most of all in the magnets Fe and FeSn, at 1.7 and 2.6 times the measured."}, "notes": ["BoltzTraP2 interpolated the bands from 549 irreducible k-points. The sums over the Fermi surface are at 300 K, without spin–orbit coupling, averaged over magnetic domains. The plasma frequency is Drude's, unscreened. All electrons are taken to have one mean free path λ, which isn't calculated. Correlations that make electrons heavier are left out.", "These are the figures of the magnetic order that is given, and can change much with that order.", "Where Ce's 4f states lie at the Fermi level, their correlation can make the real velocity and plasma frequency far lower.", "The remaining notes are on the crystal's structure and ground state.", "r²SCAN leaves the 4f electron of trivalent Ce at the Fermi level, which can make an insulator a metal. A partly filled 4f shell has several states in r²SCAN, and a calculation can end in one that is up to 0.1 eV per atom above the lowest.", "r²SCAN can give a metal moments that are too large, or that the real one lacks, and can choose the wrong order."], "caution": "The crystal's structure or ground state is in some doubt; see the notes after the results.", "structure": {"cell": {"a": 5.527, "c": 9.052}, "sites": [["Ce", "4f", "1/3", "2/3", 0.0484], ["Re", "2a", 0, 0, 0], ["Al", "6h", 0.8392, 0.6784, 0.25]], "relaxed_in": "r²SCAN", "starting_structure": "a calculated one from the Alexandria database"}, "values": {"plasma_frequency_eV": 1.77, "rms_fermi_velocity_1e5_m_per_s": 1.94, "resistivity_times_mean_free_path_1e-16_ohm_m2": 34.8, "lowest_plasma_frequency_eV": 1.46, "highest_plasma_frequency_eV": 1.9, "resistivity_times_mean_free_path_along_best_axis_1e-16_ohm_m2": 30.3, "resistivity_times_mean_free_path_along_worst_axis_1e-16_ohm_m2": 49.8}, "ground_state": {"method": "r²SCAN", "program": "dft", "energy_above_hull_meV_per_atom": 0, "magnetic_order": "antiferromagnetic", "kind_of_order_is_decided_in_this_method": false}, "notes_on_the_results": {"notes": ["The plasma frequency is 1.90 eV in the ab plane and 1.46 along c, with a root mean square of 1.77. On their own k-mesh, these sums have 0.63 states per eV and atom at the Fermi level.", "The resistivity times λ is 30.3 × 10⁻¹⁶ Ω m² in the ab plane and 49.8 along c, with a harmonic mean of 34.8.", "The remaining notes are on the crystal's structure and ground state.", "The magnetic order is undecided, since the lowest states are too close to rank with confidence.", "In its magnetic order, a distortion strains the crystal by up to 0.7% and shifts atoms by up to 0.06 Å, which is averaged out in the structure that is given."]}, "run_times": {"this_property": ["r²SCAN single point with band energies, 8 runs (24 atoms, 300 k-points, spin-polarised): from 81 s (bands at 90 k-points) to 4.1 min (bands at 208 k-points) on 16 vCPUs, summing to 21 min.", "BoltzTraP2, band interpolation and Boltzmann transport, 4 runs (24 atoms): from 5 s (34 bands, 39 irreducible k-points) to 12 s (36 bands, 549 irreducible k-points) on 4 vCPUs (AMD EPYC), summing to 31 s.", "Together these used 5.7 vCPU-hours."]}}